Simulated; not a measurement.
{"fragment": "SiF4", "formula": "SiF4", "covered_by": "F*, 12 in the cell, or 9.6 a nm²", "face": "tetragonal WSi₂(112)", "about": "Part of a network of reactions for the thermal atomic layer deposition of WSi2 on itself. The slab was cut from the crystal at rev-vdW-DF2's lattice (a = 3.226, c = 7.858 Å), and is 8.4 Å thick, with its lowest 57% of atoms held and Si outermost. In rev-vdW-DF2 it had the lowest surface energy of 19 endings of 9 low-index faces that aren't polar, each in its smallest cell, at chemical potentials midway between those of the film's equilibria with its two neighbouring solids. In rev-vdW-DF2's tests of this slab with Cl, CO and an adatom, a finer k-mesh than the energies' moved an energy of adsorption by up to 0.005 eV (0.3%), a wider cell (where the site was the same) by 0.04 eV (2.4%), and more held layers by 0.09 eV (5.5%), where the percentages are of those energies' mean size. Its outer atoms shift off their symmetric places, in patterns that lie within 0.02 eV a cell of one another. The film is taken to be this form of the crystal, though it may grow in another, or be amorphous.", "method": "Plane-wave PAW DFT in our DFT code. rev-vdW-DF2 made the structures and vibrations, from starts that learned potentials proposed, and r²SCAN+rVV10, optB88-vdW and RPBE are single points on those structures. optB88-vdW is close kin to rev-vdW-DF2, so their agreement shows little. RPBE has no dispersion, so it binds large fragments too weakly, to the slab and to each other. A star marks what is adsorbed. Energies are electronic, with no zero-point energy unless they say so. PET-MAD ran with D3 dispersion. The slab is W24Si60, with its lowest 48 atoms held, in a cell of 1.24 nm² by 25 Å, with a dipole correction. Its k-mesh is 2×2 shifted for structures and 3×3 for energies, which are extrapolated from a Gaussian smearing of 0.2 eV. Each energy had a search for lower electronic states. rev-vdW-DF2's also tested for a magnet, and the other methods have spin only where it found one. In a bond or a structure the slab's atoms are marked (s) and the layer's (l), and z is from the slab's highest atom under the layer alone. Atoms count as bonded within 1.22 times the sum of their covalent radii plus 0.1 Å, and hollows of different stacking aren't told apart. Wavenumbers are with the slab held still, so by the reduced mass the stretch of a bond to one of its atoms is too low, by up to about half where that atom is much the lighter. The layer is held still too, so the stretch of a heavy atom's bond to one of its light atoms can be several times too low. The layer's copies are spectators, and whatever the equation names is added to them. Every structure has that same count, which stay whole on the slab but are arranged anew, and its energy is taken against the layer alone, as its own search arranged it, which needn't be the lowest way. What is added can squeeze the spectators into the rest of a small cell, which can cost more than on a wide face at this coverage. Only a metal atom that is added, bare or in a complex, may bond to spectators, and not if one of its ligands is their like. Any other bond to one counts as another species, and so as another step. Whether such a layer would form, or last at a process's temperature, isn't tested here.", "the_layer_alone_in_rev-vdW-DF2": {"copies_by_their_bonds": {"F to 1 Si": 9, "F to 1 Si and 1 W": 3}, "it_rebuilds_the_face": "It moves atoms of the slab by up to about 1.4 Å."}, "known_errors": ["Against 9 binding energies of H, O and small molecules on Ru, Rh and Ir, derived from measurements, the mean absolute error was 0.33 eV (29% of the mean size) in rev-vdW-DF2, 0.49 (43%) in r²SCAN+rVV10, 0.33 (29%) in optB88-vdW and 0.29 (25%) in RPBE. In rev-vdW-DF2, all of them were too strong. RPBE's error is mostly that of NH₃ and two alkanes, which it binds too weakly or not at all. In rev-vdW-DF2, 7 differences between them of over 0.2 eV (0.61 on average) were 25% off, and 100% had the right sign. So rev-vdW-DF2 missed our pass mark (0.2 eV and 25%, with differences under 50% off and 85% right in sign). Trends between faces are barely tested. No measured case had a halogen, a precursor or a large ligand, or was on Mo or a compound.", "That check is of clean faces. Among spectators only two values were checked, water's binding among O on Ru and CO's barrier to burning among O on Rh (with 0.44 of a layer, against the measured 0.5), and the mean absolute error was 0.18 eV (20% of the mean size) in rev-vdW-DF2, 0.33 (37%) in r²SCAN+rVV10, 0.18 (21%) in optB88-vdW and 0.27 (30%) in RPBE. These are too few for a pass.", "A lower arrangement may exist. A fragment that is no step's reactant has seldom had such a start.", "Of 161 random states and tops on covered faces, a search twice as long from another seed found one lower by over 0.1 eV for 29 (18%), by 1.12 eV at most, and only a higher one for 25. It found one for 1 of the 2 that had none.", "In 14 random cases with no spin in the narrower cells, VASP's r²SCAN+rVV10 gave the saddles' heights over their two ends within 0.008 eV of this program's on average (1.0% of their mean size), and 0.04 eV at worst."], "search": "The learned potential PET-MAD relaxed 112 starts, and then 64 changes to the lowest. The starts brought the free molecule down onto the layer or into a hole in it, or took its poses from the clean face, so a lower form may lie behind a barrier. Some were set aside, as one of the slab's atoms left its site (2 starts). Another learned potential relaxed the lowest again. DFT relaxed 4 of the proposed structures.", "reaction": "SiF4(g) → SiF4*", "its_energy_eV": {"covered": {"rev-vdW-DF2": -0.31, "r²SCAN+rVV10": -0.38, "optB88-vdW": -0.43, "RPBE": 0.08, "range": "0.51 eV, 170% of their mean size (0.12 eV without RPBE)", "signs": "differ, but only by RPBE's"}, "clean": {"rev-vdW-DF2": -0.21, "r²SCAN+rVV10": -0.26, "optB88-vdW": -0.29, "RPBE": 0.08}}, "rise_from_the_clean_face_eV": {"rev-vdW-DF2": -0.1, "r²SCAN+rVV10": -0.11, "optB88-vdW": -0.15, "RPBE": 0.01, "range": "0.16 eV, of values near zero (0.05 eV without RPBE)", "signs": "too near zero to tell"}, "in_rev-vdW-DF2": {"bonded": "it lies clear of the slab", "bonded_on_the_clean_face": "no bond to the slab", "bonds_to_the_slab_Å": "none, and the nearest contact is 3.03 Å", "own_bonds_Å": {"F1–Si2": 1.59, "Si2–F3": 1.57, "Si2–F4": 1.57, "Si2–F5": 1.57}, "bader_charge_e": -0.01, "bader_charges_e": {"F1": -0.85, "Si2": 3.32, "F3": -0.82, "F4": -0.82, "F5": -0.83}, "work_function_eV": {"the_layer_alone": 6.41, "with_it": 6.31}, "wavenumbers_cm-1": "18 20 34 41 44 56 250 252 361 364 370 753 948 992 994", "to_the_nearest_spectators_Å": ["F1–F(l) 2.96", "F1–F(l) 3.39", "F5–F(l) 3.44"], "structure_Å": "F1 0.00 0.00 1.27; Si2 0.52 -0.45 2.70; F3 1.41 0.70 3.30; F4 -0.73 -0.70 3.63; F5 1.36 -1.77 2.55; F(l) -2.35 0.86 -0.31; F(l) 0.03 3.35 0.75; F(l) 0.46 -4.68 0.96"}, "doubts": ["Some of these results are doubtful; see the notes after them."], "notes_on_the_results": {"doubts": ["SiF4*, with the layer, moves an atom of the slab by about 1.45 Å, so it doesn't simply lie on the face as that was cut."]}, "run_times": ["a search for a fragment's layers with the learned potential PET-MAD (113 atoms): 4,293 s on 16 vCPUs (AMD EPYC).", "anneals by molecular dynamics, and relaxations with a learned potential, and not DFT (96 atoms): 97 s on one shared H100.", "relaxations with a learned potential, and not DFT, 2 runs (96 to 101 atoms): 2 to 3 s each on one shared H100.", "rev-vdW-DF2 relaxation of a slab in our DFT code, 8 runs (96 to 101 atoms): 52 to 323 s each on 16 vCPUs (AMD EPYC, Intel Xeon).", "rev-vdW-DF2 single point on a slab in our DFT code, with a search for lower electronic states, 3 runs (96 to 101 atoms): 30 to 496 s each on 16 vCPUs (AMD EPYC, Intel Xeon).", "a search for a fragment's poses with the learned potential PET-MAD (89 atoms): 946 s on 16 vCPUs (AMD EPYC).", "a search for a fragment's poses among spectators with the learned potential PET-MAD (101 atoms): 1,729 s on 16 vCPUs (AMD EPYC).", "r²SCAN+rVV10 single point on a slab in our DFT code, with a search for lower electronic states, 2 runs (96 to 101 atoms): 146 to 158 s each on 16 vCPUs (AMD EPYC).", "optB88-vdW single point on a slab in our DFT code, with a search for lower electronic states, 2 runs (96 to 101 atoms): 47 to 63 s each on 16 vCPUs (AMD EPYC, Intel Xeon).", "RPBE single point on a slab in our DFT code, with a search for lower electronic states, 2 runs (96 to 101 atoms): 26 to 37 s each on 16 vCPUs (AMD EPYC).", "rev-vdW-DF2 force constants of an adsorbate by finite differences in our DFT code (101 atoms): 896 s on 16 vCPUs (Intel Xeon)."]}